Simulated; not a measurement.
{"formula": "TeO2", "space_group": "P4_12_12", "property": "a dopant's or impurity's charge states, levels and formation energy", "of": {"defect": "interstitial Si"}, "series": ["Guests between the atoms in TeO2 (P4_12_12)", "Si between the atoms in different crystals"], "results": {"r²SCAN": {"method": {"name": "r²SCAN supercell at one k-point, searched from several starting structures in PBEsol, corrected for its size, and set against HSE06's band edges", "program": "VASP 6.6.1 for the supercells and the alignment of the band edges, and our DFT code for the host's permittivities, gap in HSE06 and competing phases, with our own scripts for the search, the relaxations and the size correction", "known_error": "As it's run here, against 10 measured levels of interstitials (all in Si or Ge), this method was 0.08 eV off on average, or 7% of the gap (18% at worst), where guessing mid-gap is 27% off. Any that it didn't find in the gap (2) count as at its edge. That passed our mark. The tests of the method as it's run here weren't blind: the calculation, and our rules for which values count, were refined after results on those cases had been seen, though nothing was fitted to them. Formation energies were checked only for 8 interstitial 3d metals in Si, and were 0.43 eV (16%) from measured ones on average, and mostly too low.", "formation_energies": "They are VASP's, and aren't shifted to our DFT code's, since no repeat in that code gave one. Only one of the host's elements is set by our DFT code's formation energy of the host. VASP's PAW files here are lighter, and on 247 binary compounds such files' formation energies differed from our DFT code's by 2% on average, but by up to 0.6 eV an ion in oxides."}, "values": {"stable_charges": null, "transition_levels": null, "formation_energy_with_fermi_level_at_valence_band_top_eV": null, "formation_energy_with_fermi_level_in_mid_gap_eV": null}}, "HSE06": {"method": {"name": "HSE06 supercell at one k-point, with the atoms relaxed from where r²SCAN left them after a search in PBEsol, and corrected for its size", "program": "Our DFT code, after the semilocal runs in VASP 6.6.1, with our own scripts for the search, the relaxations and the size correction", "known_error": "As it's run here, against 9 measured levels of interstitials (all in Si or Ge), this method was 0.13 eV off on average, or 12% of the gap (28% at worst), where guessing mid-gap is 26% off. Any that it didn't find in the gap (2) count as at its edge. That missed our pass mark, since it lacked over a fifth of the levels. It gave no value for 1 more. The tests of the method as it's run here weren't blind: the calculation, and our rules for which values count, were refined after results on those cases had been seen, though nothing was fitted to them."}, "values": {"stable_charges": null, "transition_levels": null}}, "DD-RSH-CAM": {"method": {"name": "DD-RSH-CAM supercell at one k-point, with the atoms relaxed from where r²SCAN left them after a search in PBEsol, and corrected for its size", "program": "Our DFT code, after the semilocal runs in VASP 6.6.1, with our own scripts for the search, the relaxations and the size correction", "known_error": "As it's run here, against 9 measured levels of interstitials (all in Si or Ge), this method was 0.23 eV off on average, or 20% of the gap (54% at worst), and mostly too high, where guessing mid-gap is 26% off. Any that it didn't find in the gap (2) count as at its edge. That missed our pass mark, since it lacked over a fifth of the levels. It gave no value for 1 more. The tests of the method as it's run here weren't blind: the calculation, and our rules for which values count, were refined after results on those cases had been seen, though nothing was fitted to them."}, "values": {"stable_charges": null, "transition_levels": null}}}, "agreement": "No functional gave this defect settled charges or levels, so there are none to compare.", "explaining_quantities": {"about": "These are for the first supercell, and the charges that came out stable, except those whose energy is only an estimate. Each functional relaxes from the last one's structure, and stops once it's predicted to gain under 8 meV more (16 in r²SCAN, after its first step), so distances may be a few hundredths of an Å off its own minimum, or still the last one's. One k-point can split bonds that should be equal, by as much as 6% for a soft centre in a narrow gap, and so a splitting of that size doesn't show a real distortion. A guest's move off its site may be false too. Orbitals are Kohn–Sham ones at the supercell's one k-point, which misses the band edges, and count from that functional's own valence-band top with no correction for the cell's charge, so they aren't transition levels. The nearest atoms needn't all be bonded.", "host_band_edges_on_r²SCAN's_structure_with_the_mean_potentials_aligned": {"r²SCAN": {"valence_band_top_eV": 0.0, "conduction_band_bottom_eV": 3.41}, "HSE06": {"valence_band_top_eV": -0.56, "conduction_band_bottom_eV": 3.61}}, "r²SCAN": {"moments_and_shares": "within VASP's atomic spheres", "by_charge": {"+4": {"is_settled": false, "nearest_atoms_Å": {"O": [1.62, 1.62, 1.63, 1.66]}, "largest_move_of_a_host_atom_Å": 1.14, "the_cell's_moment_μB": 0, "highest_filled_orbital": {"eV": 0.05, "percent_on_the_guest": 0}, "lowest_empty_orbital": {"eV": 2.86, "percent_on_the_guest": 0}}, "+3": {"is_settled": false, "nearest_atoms_Å": {"O": [1.62, 1.64, 1.65, 1.65]}, "largest_move_of_a_host_atom_Å": 1.28, "the_cell's_moment_μB": 1, "moment_on_the_guest_μB": 0.0, "highest_filled_orbital": {"eV": 1.41, "percent_on_the_guest": 0}, "lowest_empty_orbital": {"eV": 2.65, "percent_on_the_guest": 0}}, "+1": {"is_settled": false, "nearest_atoms_Å": {"O": [1.62, 1.66, 1.7, 1.72]}, "largest_move_of_a_host_atom_Å": 1.09, "the_cell's_moment_μB": 1, "moment_on_the_guest_μB": 0.02, "highest_filled_orbital": {"eV": 1.82, "percent_on_the_guest": 2}, "lowest_empty_orbital": {"eV": 2.59, "percent_on_the_guest": 3}}}}, "HSE06": {"moments_and_shares": "Hirshfeld's and Voronoi's, in our DFT code", "by_charge": {"+4": {"is_settled": false, "nearest_atoms_Å": {"O": [1.62, 1.62, 1.63, 1.65]}, "largest_move_of_a_host_atom_Å": 1.14, "the_cell's_moment_μB": 0, "highest_filled_orbital": {"eV": 0.04, "percent_on_the_guest": 0}, "lowest_empty_orbital": {"eV": 3.7, "percent_on_the_guest": 0}}, "+3": {"is_settled": false, "nearest_atoms_Å": {"O": [1.62, 1.63, 1.64, 1.64]}, "largest_move_of_a_host_atom_Å": 1.28, "the_cell's_moment_μB": 1, "moment_on_the_guest_μB": 0.02, "highest_filled_orbital": {"eV": 1.45, "percent_on_the_guest": 1}, "lowest_empty_orbital": {"eV": 3.4, "percent_on_the_guest": 1}}, "+2": {"is_settled": false, "nearest_atoms_Å": {"O": [1.61, 1.69, 1.73, 1.75]}, "largest_move_of_a_host_atom_Å": 1.04, "the_cell's_moment_μB": 0, "highest_filled_orbital": {"eV": 0.75, "percent_on_the_guest": 7}, "lowest_empty_orbital": {"eV": 4.05, "percent_on_the_guest": 2}}, "+1": {"is_settled": false, "nearest_atoms_Å": {"O": [1.61, 1.64, 1.71, 1.72]}, "largest_move_of_a_host_atom_Å": 1.1, "the_cell's_moment_μB": 1, "moment_on_the_guest_μB": 0.07, "highest_filled_orbital": {"eV": 1.93, "percent_on_the_guest": 6}, "lowest_empty_orbital": {"eV": 3.24, "percent_on_the_guest": 6}}}}, "DD-RSH-CAM": {"moments_and_shares": "Hirshfeld's and Voronoi's, in our DFT code", "by_charge": {"+4": {"is_settled": false, "nearest_atoms_Å": {"O": [1.6, 1.6, 1.61, 1.64]}, "largest_move_of_a_host_atom_Å": 1.17, "the_cell's_moment_μB": 0, "highest_filled_orbital": {"eV": 0.0, "percent_on_the_guest": 0}, "lowest_empty_orbital": {"eV": 4.49, "percent_on_the_guest": 0}}, "+3": {"is_settled": false, "nearest_atoms_Å": {"O": [1.6, 1.62, 1.62, 1.63]}, "largest_move_of_a_host_atom_Å": 1.26, "the_cell's_moment_μB": 1, "moment_on_the_guest_μB": 0.02, "highest_filled_orbital": {"eV": 1.37, "percent_on_the_guest": 1}, "lowest_empty_orbital": {"eV": 4.12, "percent_on_the_guest": 1}}, "+2": {"is_settled": false, "nearest_atoms_Å": {"O": [1.6, 1.68, 1.7, 1.73]}, "largest_move_of_a_host_atom_Å": 1.0, "the_cell's_moment_μB": 0, "highest_filled_orbital": {"eV": 0.69, "percent_on_the_guest": 7}, "lowest_empty_orbital": {"eV": 4.82, "percent_on_the_guest": 2}}, "+1": {"is_settled": false, "nearest_atoms_Å": {"O": [1.6, 1.63, 1.7, 1.71]}, "largest_move_of_a_host_atom_Å": 1.1, "the_cell's_moment_μB": 1, "moment_on_the_guest_μB": 0.07, "highest_filled_orbital": {"eV": 1.97, "percent_on_the_guest": 7}, "lowest_empty_orbital": {"eV": 3.93, "percent_on_the_guest": 7}}}}}, "structure": {"host": {"relaxed_in": "r²SCAN", "relaxed_by": "our DFT code", "cell": {"a": 4.844, "c": 7.703}, "sites": [["Te", "4a", 0.0299, 0.0299, 0], ["O", "8b", 0.1388, 0.2619, 0.1841]], "starting_structure": "a measured one from the Crystallography Open Database"}, "defect_in_r²SCAN": {"supercell_vectors_Å": [[-9.689, 0.0, 0.0], [0.0, -9.689, 0.0], [-4.844, -4.844, 7.703]], "the_16_nearest_atoms_from_the_guest_by_charge_Å": {"+4, not settled": [["O", -0.71, 0.75, 1.25], ["O", 1.32, 0.78, -0.54], ["O", 0.07, -1.6, 0.33], ["O", -0.99, 0.02, -1.32], ["Te", -2.69, -0.69, -0.76], ["Te", 0.48, 2.29, 1.86], ["Te", 3.08, -0.36, -0.12], ["O", 1.78, -1.22, 2.31], ["Te", 0.43, -2.8, 1.82], ["O", -0.16, 3.35, 0.43], ["Te", 0.49, 2.1, -2.63], ["O", -3.33, 1.11, -0.81], ["O", 1.0, 0.56, -3.51], ["Te", 0.66, -3.11, -2.1], ["O", 3.52, 0.9, 1.2], ["O", -0.72, -2.1, 3.16]], "+3, not settled": [["O", -0.61, 0.75, 1.3], ["O", 0.19, -1.59, 0.33], ["O", -0.96, 0.07, -1.33], ["O", 1.37, 0.77, -0.52], ["Te", -2.75, -0.6, -0.73], ["Te", 0.64, 2.29, 1.86], ["Te", 3.16, -0.31, -0.08], ["O", 1.95, -1.21, 2.32], ["Te", 0.63, 2.06, -2.57], ["O", -0.03, 3.34, 0.43], ["Te", 0.57, -2.79, 1.82], ["O", -3.21, 1.32, -0.61], ["O", 1.17, 0.56, -3.49], ["Te", 0.81, -3.08, -2.09], ["O", -0.57, -2.12, 3.16], ["O", -2.98, -1.1, 2.18]], "+1, not settled": [["O", -0.36, 1.57, -0.19], ["O", -0.94, -0.85, 1.07], ["O", 1.53, -0.09, -0.73], ["O", -0.67, -0.9, -1.31], ["Te", 1.36, 0.93, 2.2], ["Te", -1.88, -2.06, -0.34], ["Te", 0.8, 0.54, -2.72], ["O", -0.15, -3.22, 0.05], ["O", -3.17, -0.33, -0.7], ["O", -0.31, 1.29, 3.12], ["Te", -1.73, 2.97, -0.36], ["O", 1.8, 2.63, 1.37], ["Te", 3.11, -1.76, -0.18], ["O", 3.61, -0.55, 1.15], ["O", 1.86, -2.64, 2.13], ["O", -2.42, 1.47, -2.76]]}}}, "notes": {"on all the methods": ["Charges from +4 to 0 were calculated, in a supercell of 48 atoms whose images lie 9.7 Å apart. There, at one mean-value k-point, away from Γ, VASP relaxed 26 defect structures with PBEsol, and then, with r²SCAN, the best at each charge that the defect held. A relaxation stops, often at its first step in the second functional, once it is predicted to gain under 4 meV more in the first or 8 meV in the second (16 after its first step), and that gain is counted. One that runs out of steps may have up to 50 meV left. The size correction (after Kumagai and Oba) uses a static permittivity of 19 to 24 by axis.", "At a charge of +2 and 0 at least one starting structure didn't settle, or moved atoms too far out for this cell, and is left out.", "Only its likeliest places were calculated, so a lower one may have been missed.", "A guest that takes a host atom's site, and leaves that atom between the others, can count as this defect too, but the search often misses such forms. The values aren't compared with those of the two as separate defects, which may cost less.", "Only the nearest neighbours are listed, so longer bonds may be left out.", "Every value leaves out spin–orbit coupling, which in r²SCAN narrows the host's gap by 0.09 eV (3%).", "The host was relaxed with its symmetry kept. On a coarser k-mesh that both codes took, VASP's gap with the supercell's PAW files differs from our DFT code's in HSE06 by +0.014 eV (+0.3%), and in DD-RSH-CAM by −0.061 eV (−1.2%). The conduction-band bottom is set by our DFT code's gap, so depths below it from VASP's cells would change by as much against VASP's own.", "DD-RSH-CAM's share of exact exchange comes from the electronic permittivity in r²SCAN, and wasn't made self-consistent. Fitted to the screening in the random-phase approximation on r²SCAN's bands, its inverse range is 1.34 Å⁻¹.", "The search can miss a lower structure. In the quickest 59 settled defects of a random sample, twelve further random starting structures at each charge that they held lowered the least energy at some Fermi level by over 0.1 eV in 8, in r²SCAN's first supercell, and by up to 1.3 eV (26% of that gap). This record's search had no such random structures.", "To scale any error here, 0.1 eV is 2.4% of this crystal's gap in HSE06. The tests and other runs of ours that the methods' notes cite mostly used earlier builds of the programs."], "on r²SCAN": ["The band edges are HSE06's, by our DFT code, 4.2 eV apart, with the top placed by VASP. Aligned by the mean electrostatic potential, HSE06's valence-band top lies 0.56 eV below r²SCAN's, and its conduction-band bottom 0.20 eV above r²SCAN's, whose gap is 3.41 eV with the supercell's settings. Unless it is said below, a deep level stays put while those edges move, so its depth changes by that edge's shift.", "The defect's levels aren't settled, since at a charge of 0 a rearrangement reached the far half of the cell. Started from the same rearrangement, the perfect supercell gains nothing that matters in PBEsol, so the rearrangement is the defect's own, and reaches too far for this cell.", "The study goes on without counting those runs of the defect, so none of the numbers below is settled. That leaves no calculated state at a charge of 0, though one there may be stable. It may lie far lower, so any formation energy below may be far too high, and any charge beyond those that were calculated is a guess. As the Fermi level rises through the gap, the defect's charge goes from +4 to +3, then +1, then 0. (+4/+3) lies 2.23 eV above the valence-band top and 1.94 eV below the conduction-band bottom. (+3/+1) lies 2.95 eV above the valence-band top and 1.21 eV below the conduction-band bottom. It takes more than one electron at once, but there the charge +2 lies 0.01 eV higher, so near that a negative U isn't shown. (+1/0) isn't settled: at a charge of 0, a state that holds its electron may be missing. It isn't known whether the defect can turn negative.", "At a charge of +1, with one unpaired electron and 64% of the atoms' spin on two Te, it has 4 O at 1.62 to 1.72 Å, and one Te atom has moved 1.1 Å away from it. At a charge of +3, with one unpaired electron and 56% of the atoms' spin on one Te, it has 4 O at 1.62 to 1.65 Å, and one Te atom has moved 1.3 Å away from it. At a charge of +4, it has 4 O at 1.62 to 1.66 Å, and one Te atom has moved 1.1 Å away from it.", "Formation energy, not settled: 3.78 eV with the Fermi level in mid-gap (−4.56 eV at the valence-band top and 7.72 eV or less at the conduction-band bottom), under the conditions of growth that favour the defect most, with a chemical potential, counted from the element at 0 K, of −5.89 eV for Si, in equilibrium with elemental Te and solid SiO₂ from the Materials Project. Where the energy is below zero, the defect would form until it had moved the Fermi level.", "At a charge of +3 the defect can capture a hole from the valence-band top, which frees 2.23 eV. Its luminescence isn't settled, since its levels aren't, so these numbers are only for information. The atoms then move, by 5.3 amu^½ Å in mass-weighted distance, and give 1.32 eV to phonons, so the emission peaks at 0.90 eV. Of that relaxation, 0.30 eV is the correction for the cell's size, mostly for the ions' polarisation beyond it. The motion and its forces are only those within the cell. By the forces that set off that motion, the phonons' mean energy is 40 meV, and so the Huang–Rhys factor is 33. That makes the band 0.54 eV wide at half its height in the cold, and 0.67 eV at 300 K. The two states' parabolas cross 0.15 eV up, which is the classical barrier to capture without light. Any error in HSE06's gap passes into these energies.", "These further numbers aren't settled. A state at a charge of 0 isn't counted, since a rearrangement reached the far half of the cell. If it is counted, then by r²SCAN's own states, at +4, +3, +2, +1 and 0, the metastable (+1/0) lies 2.05 eV below the conduction-band bottom, and (+3/0) lies 1.49 eV below the conduction-band bottom.", "The chemical potentials rest on energies at 0 K in r²SCAN, by our DFT code, of the elements, the host and any competing phases, each relaxed within its symmetry and searched for lower magnetic states in small cells. Those phases were picked from lists of known and predicted crystals by earlier calculations and learned potentials' estimates, so one may have been missed. Unmeasured cells that seem to be only the host with a little of the guest weren't counted."], "on HSE06": ["The defect's levels aren't settled, since at a charge of 0 a rearrangement reached the far half of the cell. Started from the same rearrangement, the perfect supercell gains nothing that matters in PBEsol, so the rearrangement is the defect's own, and reaches too far for this cell. The study goes on without counting those runs of the defect, so none of the numbers below is settled. That leaves no calculated state at a charge of 0, though one there may be stable. It may lie far lower, so any formation energy below may be far too high, and any charge beyond those that were calculated is a guess.", "Our DFT code then relaxed the perfect cell and five of the defect's structures in HSE06, on the same lattice. The perfect cell's atoms moved by up to 0.02 Å, which gained 0.09 eV, and the defect's structures were given the same moves beforehand. The valence-band top and the gap of 4.20 eV are HSE06's by our DFT code for the crystal's own cell, whose atoms were relaxed likewise, but on a k-mesh and with its symmetry kept. That widened the gap by 0.03 eV.", "At each structure's end our DFT code searched for a lower electronic state, with the net spin free. The atoms were held in that search, so it can miss a state that is lower only once they have moved. For the states that count it found none more than 0.03 eV lower.", "As the Fermi level rises through the gap, the defect's charge goes from +4 to +3, then +2, then +1, then 0. (+4/+3) lies 2.24 eV above the valence-band top and 1.95 eV below the conduction-band bottom. (+3/+2) lies 2.79 eV above the valence-band top and 1.41 eV below the conduction-band bottom. (+2/+1) lies 2.93 eV above the valence-band top and 1.26 eV below the conduction-band bottom. (+1/0) isn't settled: at a charge of 0, a state that holds its electron may be missing. It isn't known whether the defect can turn negative.", "Counting from the valence-band top, the study from r²SCAN's energies, in HSE06's gap of 4.17 eV on r²SCAN's structure, has (+4/+3) at 2.23 eV; (+3/+1) at 2.95 eV; (+1/0) not settled.", "At a charge of +2, it has 4 O at 1.61 to 1.75 Å, and one Te atom has moved 1.0 Å away from it. At a charge of +3, with one unpaired electron and 58% of the atoms' spin on one Te, it has 4 O at 1.62 to 1.64 Å, and one Te atom has moved 1.3 Å away from it. At a charge of +1, with one unpaired electron and 63% of the atoms' spin on two Te, it has 4 O at 1.61 to 1.72 Å, and one Te atom has moved 1.1 Å away from it. At a charge of +4, it has 4 O at 1.62 to 1.65 Å, and one Te atom has moved 1.1 Å away from it.", "The defect's own relaxation in HSE06 gained 0.05 eV at +4, 0.04 eV at +3, 0.04 eV at +2 and 0.10 eV at +1.", "At a charge of +3 the defect can capture a hole from the valence-band top, which frees 2.24 eV. Its luminescence isn't settled, since its levels aren't, so these numbers are only for information. The atoms then move, by 5.6 amu^½ Å in mass-weighted distance, and give 1.53 eV to phonons, so the emission peaks at 0.72 eV. Of that relaxation, 0.32 eV is the correction for the cell's size, mostly for the ions' polarisation beyond it. The motion and its forces are only those within the cell. By the forces that set off that motion, the phonons' mean energy is 42 meV, and so the Huang–Rhys factor is 36. That makes the band 0.60 eV wide at half its height in the cold, and 0.73 eV at 300 K. The two states' parabolas cross 0.08 eV up, which is the classical barrier to capture without light. Any error in HSE06's gap passes into these energies.", "These further numbers aren't settled. A state at a charge of 0 isn't counted, since a rearrangement reached the far half of the cell before the hybrid's own relaxation. If it is counted, then by HSE06's own states, at +4, +3, +2, +1 and 0, the metastable (+1/0) lies 2.00 eV above the valence-band top, and (+3/0) lies 1.62 eV below the conduction-band bottom."], "on DD-RSH-CAM": ["The defect's levels aren't settled, since at a charge of 0 a rearrangement reached the far half of the cell. Started from the same rearrangement, the perfect supercell gains nothing that matters in PBEsol, so the rearrangement is the defect's own, and reaches too far for this cell. The study goes on without counting those runs of the defect, so none of the numbers below is settled. That leaves no calculated state at a charge of 0, though one there may be stable. It may lie far lower, so any formation energy below may be far too high, and any charge beyond those that were calculated is a guess.", "Our DFT code then relaxed the perfect cell and five of the defect's structures in DD-RSH-CAM, on the same lattice. The perfect cell's atoms moved by up to 0.05 Å, which gained 0.74 eV, and the defect's structures were given the same moves beforehand. The valence-band top and the gap of 4.97 eV are DD-RSH-CAM's by our DFT code for the crystal's own cell, whose atoms were relaxed likewise, but on a k-mesh and with its symmetry kept. That widened the gap by 0.08 eV. DD-RSH-CAM's share of exact exchange falls from 100% at short range to 20% at long range, which is the inverse of the crystal's electronic permittivity, and is half way between at 0.4 Å.", "At each structure's end our DFT code searched for a lower electronic state, with the net spin free. The atoms were held in that search, so it can miss a state that is lower only once they have moved. For the states that count it found none more than 0.03 eV lower.", "As the Fermi level rises through the gap, the defect's charge goes from +4 to +3, then +2, then +1, then 0. (+4/+3) lies 2.62 eV above the valence-band top and 2.35 eV below the conduction-band bottom. (+3/+2) lies 3.26 eV above the valence-band top and 1.71 eV below the conduction-band bottom. (+2/+1) lies 3.44 eV above the valence-band top and 1.53 eV below the conduction-band bottom. (+1/0) isn't settled: at a charge of 0, a state that holds its electron may be missing. It isn't known whether the defect can turn negative.", "Counting from the valence-band top, the study from r²SCAN's energies, in HSE06's gap of 4.2 eV, has (+4/+3) at 2.23 eV; (+3/+1) at 2.95 eV; (+1/0) not settled. That puts (+4/+3) 1.94 eV and (+3/+1) 1.21 eV below HSE06's conduction-band bottom.", "At a charge of +2, it has 4 O at 1.60 to 1.73 Å, and one Te atom has moved 1.0 Å away from it. At a charge of +3, with one unpaired electron and 58% of the atoms' spin on one Te, it has 4 O at 1.60 to 1.63 Å, and one Te atom has moved 1.3 Å away from it. At a charge of +1, with one unpaired electron and 64% of the atoms' spin on two Te, it has 4 O at 1.60 to 1.71 Å, and one Te atom has moved 1.1 Å away from it. At a charge of +4, it has 4 O at 1.60 to 1.64 Å, and one Te atom has moved 1.2 Å away from it.", "The defect's own relaxation in DD-RSH-CAM gained 0.29 eV at +4, 0.20 eV at +3, 0.21 eV at +2 and 0.36 eV at +1.", "At a charge of +3 the defect can capture a hole from the valence-band top, which frees 2.62 eV. Its luminescence isn't settled, since its levels aren't, so these numbers are only for information. The atoms then move, by 6.3 amu^½ Å in mass-weighted distance, and give 1.69 eV to phonons, so the emission peaks at 0.93 eV. Of that relaxation, 0.20 eV is the correction for the cell's size, mostly for the ions' polarisation beyond it. The motion and its forces are only those within the cell. By the forces that set off that motion, the phonons' mean energy is 42 meV, and so the Huang–Rhys factor is 40. That makes the band 0.63 eV wide at half its height in the cold, and 0.76 eV at 300 K. The two states' parabolas cross 0.13 eV up, which is the classical barrier to capture without light. Any error in DD-RSH-CAM's gap passes into these energies.", "These further numbers aren't settled. A state at a charge of 0 isn't counted, since a rearrangement reached the far half of the cell before the hybrid's own relaxation. If it is counted, then by DD-RSH-CAM's own states, at +4, +3, +2, +1 and 0, the metastable (+1/0) lies 2.33 eV above the valence-band top, and (+3/0) lies 1.96 eV below the conduction-band bottom."]}, "run_times": ["HSE06 single point, with a search for lower states, in our DFT code, 2 runs (48 to 49 atoms): 77 to 151 s each on 8 vCPUs (AMD EPYC, Intel Xeon).", "HSE06 relaxation, with a search for lower states, in our DFT code, 6 runs (48 to 49 atoms): 140 to 629 s each on 8 vCPUs (AMD EPYC, Intel Xeon).", "HSE06 band edges of the host in our DFT code (12 atoms): 13 s on 16 vCPUs (AMD EPYC).", "HSE06 relaxation of the host's own cell in our DFT code (12 atoms): 64 s on 8 vCPUs (Intel Xeon).", "HSE06 band edges of the host in our DFT code (12 atoms): 73 s on 8 vCPUs (Intel Xeon).", "DD-RSH-CAM single point, with a search for lower states, in our DFT code, 2 runs (48 to 49 atoms): 167 to 201 s each on 8 vCPUs (AMD EPYC, Intel Xeon).", "DD-RSH-CAM relaxation, with a search for lower states, in our DFT code, 7 runs (48 to 49 atoms): 189 to 1,178 s each on 8 vCPUs (AMD EPYC, Intel Xeon).", "DD-RSH-CAM band edges of the host in our DFT code (12 atoms): 32 s on 16 vCPUs (AMD EPYC).", "DD-RSH-CAM relaxation of the host's own cell in our DFT code (12 atoms): 380 s on 8 vCPUs (Intel Xeon).", "DD-RSH-CAM band edges of the host in our DFT code (12 atoms): 66 s on 8 vCPUs (AMD EPYC)."]}